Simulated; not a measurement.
{"formula": "Pd2Al", "space_group": "Pnma", "property": "relaxed structure and ground state", "method": {"name": "vdW-DF-cx", "program": "VASP 6.6.1", "in_general": "The crystal is relaxed with density functional theory in VASP, a plane-wave PAW code, using vdW-DF-cx, a nonlocal van der Waals functional, with spin. DFT starts from a learned potential's guess (PET-MAD or PET-OMat) where that lies near the starting structure, and from the starting structure too where the guess goes far. A few collinear magnetic orders are tried wherever a moment survives, and the relaxation keeps the starting symmetry unless such an order lowers it. All this is at 0 K, for perfectly ordered crystals, without zero-point energy, spin–orbit coupling or a Hubbard U. VASP gives the energies, forces and stresses, and our own optimiser moves the atoms and the cell, with the stress corrected for the finite cutoff."}, "structure": {"cell": {"a": 5.402, "b": 4.06, "c": 7.793}, "sites": [["Pd", "4c", 0.0425, 0.25, 0.2129], ["Pd", "4c", 0.1657, 0.25, 0.5667], ["Al", "4c", 0.1946, 0.25, 0.8951]], "relaxed_in": "vdW-DF-cx", "starting_structure": "a calculated one from the Materials Project", "before_relaxation": {"space_group": "Pnma", "cell": {"a": 5.42, "b": 4.072, "c": 7.813}, "sites": [["Pd", "4c", 0.0426, 0.25, 0.2118], ["Pd", "4c", 0.1658, 0.25, 0.5661], ["Al", "4c", 0.1946, 0.25, 0.8949]]}}, "values": {"volume_Å3_per_atom": 14.24, "density_g_per_cm3": 9.32, "formation_energy_eV_per_atom": -0.832, "band_gap_eV": 0.0, "magnetic_order": "none"}, "notes_on_the_results": {"notes": ["Relaxed Pd₂Al: space group Pnma, 12 atoms in the primitive cell, 14.24 Å³ per atom, 9.32 g/cm³", "Neighbours: Pd1 has 5 Al (2 at 2.54, 1 at 2.61 and 2 at 2.86 Å) and 8 Pd at 2.76 to 2.98 Å. Pd2 has 5 Al (2 at 2.55, 2 at 2.56 and 1 at 2.87 Å) and 8 Pd at 2.81 to 2.98 Å. Al has 10 Pd at 2.54 to 2.87 Å. The shortest Al–Al distance is 3.35 Å.", "Formation energy: −0.832 eV per atom, from fcc Pd (space group Fm-3m) and fcc Al (space group Fm-3m).", "Magnetism: no moments. No lower state came from starting with parallel spins.", "Band gap (vdW-DF-cx): none, so it is a metal. The density of states at the Fermi level, averaged over about 0.1 eV, is 0.40 per eV per atom."]}, "run_times": {"this_calculation": ["VASP, vdW-DF-cx single point, 4 runs (12 atoms): from 54 s (140 k-points, light settings) to 3.3 min (140 k-points, spin-polarised, light settings) on 16 vCPUs, summing to 7.8 min.", "The learned potential PET-OMat, finite-difference Hessian to precondition DFT's relaxation (12 atoms): 9 s on 4 vCPUs (AMD EPYC).", "VASP, vdW-DF-cx relaxation (12 atoms, 120 k-points, 3 steps): 4.2 min on 16 vCPUs (AMD EPYC).", "VASP, vdW-DF-cx single point with band energies (12 atoms, 280 k-points, bands at 150 k-points): 3.9 min on 16 vCPUs (AMD EPYC).", "Together these used 4.3 vCPU-hours."]}}